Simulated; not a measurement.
{"formula": "Cs2GdYTe4", "space_group": "P-3m1", "property": "effective masses", "method": {"name": "r²SCAN+rVV10 without spin–orbit coupling or phonons, as the bare bands' conductivity masses, averaged over each edge's carriers at 300 K", "program": "The DFT code and BoltzTraP2 26.3.1", "known_error": "We have no test on magnets, whose masses depend strongly on the functional."}, "notes": ["A carrier's mass is the harmonic mean over directions.", "The distance to the next band is the least at one k-point, among the states within 0.1 eV of the edge.", "The masses are averaged over magnetic domains.", "Spin–orbit coupling on its heavy atoms can change the masses markedly.", "Spin–orbit coupling splits a degenerate valence top, and can make the holes' density-of-states mass lighter.", "The moments are held in their order, which a real crystal may have lost at 300 K. Another order, even of nearly the same energy, can halve or double a heavy mass.", "Values are capped at 50 mₑ. A heavier mass is only rough, and the interpolation's noise can make it far too light.", "The remaining notes are on the crystal's structure and ground state.", "The gap in r²SCAN+rVV10 is typically 20 to 30% too narrow, by our tests.", "With spin–orbit coupling a gap in r²SCAN+rVV10 is usually too narrow, so it needn't be nearer the real one than the gap without.", "r²SCAN+rVV10 can choose the wrong magnetic order, or give one to a crystal that really has none."], "structure": {"cell": {"a": 4.519, "c": 17.697}, "sites": [["Cs", "2d", "1/3", "2/3", 0.2508], ["Gd", "1a", 0, 0, 0], ["Y", "1b", 0, 0, 0.5], ["Te", "2d", "1/3", "2/3", 0.5956], ["Te", "2d", "1/3", "2/3", 0.9029]], "relaxed_in": "r²SCAN+rVV10", "starting_structure": "a calculated one from the Open Quantum Materials Database"}, "values": {"electron_mass_mₑ": 0.56, "electron_masses_by_direction_mₑ": {"in the ab plane": 0.52, "along c": 0.64}, "electron_density_of_states_mass_mₑ": 1.0, "effective_density_of_conduction_states_at_300_K_per_cm3": 2.6e+19, "distance_to_the_next_conduction_band_of_its_spin_eV": 0.02, "hole_mass_mₑ": 0.72, "hole_masses_by_direction_mₑ": {"in the ab plane": 0.48, "along c": "over 50"}, "hole_density_of_states_mass_mₑ": 2.3, "effective_density_of_valence_states_at_300_K_per_cm3": 8.9e+19, "distance_to_the_next_valence_band_of_its_spin_eV": 0.0}, "ground_state": {"method": "r²SCAN+rVV10", "program": "dft", "energy_above_hull_meV_per_atom": 0, "magnetic_order": "antiferromagnetic"}, "notes_on_the_results": {"notes": ["Holes: 0.48 mₑ in the ab plane and over 800 along c, with a harmonic mean of 0.72. Their density-of-states mass, with all bands and valleys, is 2.33 mₑ. Two bands of one spin meet at the edge, to within 5 meV.", "The magnetic cell is twice as large as the crystal's primitive cell. That folds the bands, so the next band can be the same one, brought from another wavevector."]}, "run_times": {"this_property": ["r²SCAN+rVV10 single point with band energies, 7 runs (16 atoms, 96 k-points, spin-polarised): from 28 s (bands at 1 k-point) to 3.0 min (bands at 253 k-points) on 16 vCPUs, summing to 13 min.", "BoltzTraP2, band interpolation and Boltzmann transport (16 atoms, 28 bands, 714 irreducible k-points): 21 s on 4 vCPUs (Intel Xeon).", "Together these used 3.6 vCPU-hours."]}}